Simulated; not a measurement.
{"formula": "ZnIrSbO6", "space_group": "P4_2nm", "property": "magnetic ground state among collinear orders", "method": {"name": "r²SCAN", "program": "The DFT code, and the DFT code for spin–orbit coupling, in r²SCAN's locally collinear form", "known_error": "On insulators without a U in our tests, it told rightly whether a magnet has a net moment or is an antiferromagnet in 124 of 135, missed measured ordered moments by 0.4 μB on average, and gave an order to 9 of 22 that really have none. Its competing phases and elements may have used one too. Put on one zero, their energies agreed within 0.13 meV per atom in nine of ten, but about one magnetic run in fifty ended in another state."}, "notes": ["The moments are spins alone, and a site's is that within a sphere whose radius is about 0.4 of its atom's shortest bond. That holds only a third to three quarters of a 4d or 5d ion's spin.", "A label such as O1 counts that element's sites, in the structure's order.", "The values with spin–orbit coupling rest on a further run, with no atom moved and the spins started along c. All the others leave it out.", "The magnetic orders were compared without spin–orbit coupling, which is strong on Ir, and can change which is lowest."], "caution": "Some of these results are doubtful; see the notes after them.", "values": {"magnetic_order": "antiferromagnetic", "kind_of_order_is_decided_in_this_method": true, "net_moment_μB_per_formula_unit": 0.0, "site_moments_μB": {"Ir": [0.79, -0.79], "O1": [0.1, -0.1], "O2": [0.05, -0.05], "O3": [0.14, -0.14]}, "with_spin_orbit": {"sizes_of_spin_moments_μB": {"Ir": 0.72}}, "without_it_on_the_same_k_points": {"sizes_of_spin_moments_μB": {"Ir": 0.8}}, "list_of_orders": [{"order": "the ground state's order (spins opposed in all of the Ir–Ir pairs at 4.60 Å and half at 5.71 Å)", "energy_meV_per_magnetic_atom": -28}, {"order": "spins opposed in half of the Ir–Ir pairs at 4.60 Å and half at 5.71 Å", "energy_meV_per_magnetic_atom": -23}, {"order": "spins opposed in none of the Ir–Ir pairs at 4.60 Å and all at 5.71 Å", "energy_meV_per_magnetic_atom": -10.5}, {"order": "spins opposed in none of the Ir–Ir pairs at 4.60 Å and half at 5.71 Å", "energy_meV_per_magnetic_atom": -5.9}, {"order": "parallel spins", "energy_meV_per_magnetic_atom": 0}]}, "structure": {"cell": {"a": 4.602, "c": 9.385}, "sites": [["Zn", "2a", 0, 0, 0], ["Ir", "2a", 0, 0, 0.3345], ["Sb", "2a", 0, 0, 0.6676], ["O", "4c", 0.1888, 0.1888, 0.4966], ["O", "4c", 0.195, 0.195, 0.1711], ["O", "4c", 0.2034, 0.2034, 0.8286]], "relaxed_in": "r²SCAN", "starting_structure": "a calculated one from the Alexandria database"}, "ground_state": {"method": "r²SCAN", "program": "The DFT code, and the DFT code for spin–orbit coupling, in r²SCAN's locally collinear form", "energy_above_hull_meV_per_atom": 34}, "notes_on_the_results": {"notes": ["By their coarse meshes of k-points, the list's energies can be several meV off.", "Spins are opposed in all of the Ir–Ir pairs at 4.60 Å and in half at 5.71 Å. The spins form (111) layers 1.5 Å apart, two up and two down.", "This is the lowest state found from eight collinear starts. The list's distances and energies, per Ir, are from rougher runs with fewer k-points, on the structure relaxed from parallel spins. With the two compared states relaxed and with the full k-points, this state lies 28 meV per Ir below parallel spins. The list leaves out the state without moments, which lies at +273.", "Without a U, the gap in r²SCAN of a compound with moments on an open d shell can be several times too narrow.", "By the formula's charges, its Ir has four 5d electrons, and in an octahedron spin–orbit coupling usually leaves such an ion with no moment (J = 0). So the real crystal may well have no moments on Ir, and no order of them. In our tests K₂OsBr₆ and Ba₂YIrO₆ kept their moments even with the coupling, though both are really non-magnetic (Warzanowski et al., doi:10.1103/PhysRevB.108.125120, 2023; and Hammerath et al., arXiv:1707.06027, 2017).", "The two runs' gaps are 0.56 eV with the coupling and 0.60 eV without it, and the gap that is given adds that change to the ground state's own.", "With spin–orbit coupling, Ir's spin density can point many ways within each atom, and r²SCAN has no unique form for that. The run with it takes the locally collinear form, which follows the spin's direction at each point. The gap and Ir's spin can depend strongly on that choice, and on the code. The projected form, which is the DFT code's default and takes only the spin along one axis, tends to give narrower gaps, and the multicollinear form wider ones. None is known to be the most accurate.", "The integral of the spin density's size, whatever its direction, is 1.77 μB per formula unit with the coupling and 1.92 without it."]}}